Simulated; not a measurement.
{"formula": "Pd3Bi4", "space_group": "C2/m", "property": "orbital make-up of the electronic states", "method": {"name": "r²SCAN, with Löwdin's projections of the states", "program": "our DFT code", "known_error": "In our tests on 61 crystals, our DFT code and VASP agreed within 0.05 eV on a centre and 1 point on a share nine times in ten, but another choice of orbitals often changes a share by 10 to 60% of itself, and typically moves a centre by 0.1 eV, or by 0.3 for an early metal's d and 0.7 for a metal's p."}, "notes": ["Our DFT code projects the states on free atoms' orbitals, made orthogonal by Löwdin's method, and our own script averages over energy, so counts and shares are approximate.", "A shell's centre is the mean energy of the middle 80% of its filled states, over all its element's atoms, and its marks are the means around their 10% and 90% points. Its count includes its share of the bonds, so a formally empty shell has one too.", "Energies are from the Fermi level, and states are counted down to −12 eV, or −17 for Bi 6s and Bi 6p. A shell may have gaps between its marks, so its centre is a mean and needn't be a level. Weight in a distant band can pull a mark far out, and the centre too.", "Densities of states are of both spins, and are converged to about 5%, except beside narrow peaks and in dips. Those at the Fermi level are averaged over about 0.1 eV, so beside a steep edge they take in its tail.", "The rest of the states lies in shells that aren't named, such as most elements' outer s, or in no orbital, as between the atoms. Most metals' empty p shells aren't projected on, so their neighbours' counts and shares take in part of that weight.", "These states are calculated without spin–orbit coupling, which would split Bi 6p."], "values": {"filled_shells": {"Pd 4d": {"electrons_per_atom": 9.4, "centre_eV": -3.17, "lower_mark_eV": -4.6, "upper_mark_eV": -1.7}, "Bi 6s": {"electrons_per_atom": 1.9, "centre_eV": -11.02, "lower_mark_eV": -12.5, "upper_mark_eV": -4.9}, "Bi 6p": {"electrons_per_atom": 3.1, "centre_eV": -3.26, "lower_mark_eV": -6.0, "upper_mark_eV": -0.7}}, "states_at_the_fermi_level_per_eV_per_atom": 0.38, "mean_states_per_eV_per_atom_in_ranges_from_the_fermi_level": {"−1.5 to 0 eV": 0.52, "−0.3 to 0 eV": 0.4, "0 to 0.3 eV": 0.42, "0 to 1.5 eV": 0.42}, "shares_at_the_fermi_level_percent": {"Bi 6p": 62, "Pd 4d": 25, "Bi 6s": 7, "the rest": 6}, "states_at_the_fermi_level_per_eV_per_atom_of_its_element": {"Pd 4d": 0.22, "Bi 6s": 0.046, "Bi 6p": 0.41}}, "structure": {"cell": {"a": 13.344, "b": 4.399, "c": 5.897, "beta": 106.67}, "sites": [["Pd", "2a", 0, 0, 0], ["Pd", "4i", 0.2239, 0, 0.3249], ["Bi", "4i", 0.1721, 0, 0.8148], ["Bi", "4i", 0.4266, 0, 0.6876]], "relaxed_in": "r²SCAN", "starting_structure": "a calculated one from the Alexandria database"}, "ground_state": {"method": "r²SCAN", "program": "our DFT code", "energy_above_hull_meV_per_atom": 17, "magnetic_order": "none"}, "notes_on_the_results": {"notes": ["Within 1.5 eV of the Fermi level the density of states, per eV and atom and averaged over about 0.1 eV, is highest (0.73) at the lower end of that range. Within 1.5 eV of the Fermi level it is lowest (0.38) at −0.05 eV."]}, "run_times": {"this_property": ["Our DFT code, r²SCAN single point with density of states (7 atoms, 567 k-points, 3,072-point k-mesh for the density of states): 49 s on 16 vCPUs (AMD EPYC)."]}}